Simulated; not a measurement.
{"formula": "Ta2RuPtSn2", "space_group": "I-42d", "property": "electronic permittivity and Born charges", "method": {"name": "HSE06 perturbation theory, with the ions held, on the structure from r²SCAN", "program": "dft", "known_error": "In our tests of HSE06 on 19 crystals without moments, the electronic permittivity was typically 2% from the measured one, and at worst 35% too low."}, "notes": ["The indices and the reflectance, at normal incidence, hold well below the gap and above the vibrations, and the polarisability is by Clausius and Mossotti's relation. A single permittivity is a mean over directions, and the single index and the reflectance follow from the mean electronic permittivity. The principal indices are listed lowest first, and the birefringence is their spread.", "Tensors have x along a and y in the plane of a and b, and a Born tensor is that of the atom at its site's listed position, with a row for each direction of the field.", "The structure's stability wasn't tested in HSE06.", "The values leave out spin–orbit coupling.", "The remaining notes are on the crystal's structure and ground state.", "In an intermetallic compound, boride, carbide or silicide of a transition metal, the gap in r²SCAN can be too wide as well as too narrow."], "caution": "Some of these results are doubtful; see the notes after them.", "structure": {"cell": {"a": 6.205, "c": 12.374}, "sites": [["Ta", "8d", 0.2424, 0.25, 0.125], ["Ru", "4a", 0, 0, 0], ["Pt", "4b", 0, 0, 0.5], ["Sn", "8d", 0.7547, 0.25, 0.125]], "relaxed_in": "r²SCAN", "starting_structure": "a calculated one from the Open Quantum Materials Database"}, "values": {"electronic_permittivity": 17.1, "refractive_index": 4.13, "principal_refractive_indices": [4.129, 4.129, 4.132], "birefringence": 0.004, "reflectance_below_the_gap": 0.372, "electronic_polarisability_Å3_per_formula_unit": 24.0, "electronic_permittivity_tensor": [[17.0, 0, 0], [0, 17.0, 0], [0, 0, 17.1]], "born_charges_e": [{"site": "Ta", "mean": 4.31, "tensor": [[4.23, 0, 0], [0, 4.36, 0.59], [0, 0.65, 4.34]]}, {"site": "Ru", "mean": -7.3, "tensor": [[-7.28, 0.18, 0], [-0.18, -7.28, 0], [0, 0, -7.34]]}, {"site": "Pt", "mean": -4.96, "tensor": [[-4.95, -0.09, 0], [0.09, -4.95, 0], [0, 0, -4.98]]}, {"site": "Sn", "mean": 1.82, "tensor": [[1.85, 0, 0], [0, 1.79, 0.03], [0, 0.16, 1.82]]}]}, "ground_state": {"method": "r²SCAN", "program": "dft", "energy_above_hull_meV_per_atom": 0, "magnetic_order": "none"}, "notes_on_the_results": {"notes": ["Those differ slightly, which adds to the error of any difference between the runs, and can by itself fail a check.", "The field's first k-mesh was too coarse, so HSE06's response is from a finer one.", "Where the gap without exact exchange is narrow or closed, as it is here, HSE06's electronic permittivity can be far off."]}, "run_times": {"this_property": ["HSE06 single point (12 atoms, 32 k-points): 22 s on 16 vCPUs (AMD EPYC).", "HSE06 DFPT permittivity and Born charges with their ground state (12 atoms, 32 k-points): 18 min on 16 vCPUs (AMD EPYC).", "r²SCAN DFPT permittivity and Born charges with their ground state (12 atoms, 32 k-points): 5.2 min on 4 vCPUs (AMD EPYC).", "r²SCAN DFPT permittivity and Born charges with their ground state (12 atoms, 5×5×5 k-mesh, further k-points of its own for the field's response): 40 s on 16 vCPUs (AMD EPYC).", "HSE06 DFPT permittivity and Born charges with their ground state (12 atoms, 147 k-points, further k-points of its own for the field's response): 3.7 min on 32 vCPUs (AMD EPYC).", "Together these used 7.5 vCPU-hours."]}}